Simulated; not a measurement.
{"formula": "Sc2S3", "space_group": "P-1", "property": "point defect", "of": {"defect": "P on S's site", "site": ["S", "2i", 0.0086, 0.7069, 0.8806]}, "method": {"name": "HSE06 supercell at one k-point, with the atoms held where r²SCAN left them after a search in PBEsol, and corrected for its size", "program": "VASP 6.6.1, with our DFT code for the band gap and the permittivities, and pydefect 0.10.1 for the correction"}, "notes": ["Only the nearest neighbours are listed, so longer bonds may be left out.", "The remaining notes are on the crystal's structure and ground state.", "The gap in r²SCAN is typically 20 to 30% too narrow, by our tests."], "caution": "The crystal's structure or ground state is in some doubt; see the notes after the results.", "values": {"host_band_gap_eV": 2.23, "stable_charges": [1, -1], "further_charges_may_be_stable": true, "transition_levels": [{"charges": "+1/-1", "above_valence_band_eV": 0.74, "below_conduction_band_eV": 1.49}]}, "structure": {"cell": {"a": 6.41, "b": 6.409, "c": 12.266, "alpha": 79.98, "beta": 85.02, "gamma": 60.04}, "sites": [["Sc", "1a", 0, 0, 0], ["Sc", "1g", 0, 0.5, 0.5], ["Sc", "2i", 0.3324, 0.3327, 0], ["Sc", "2i", 0.3329, 0.8409, 0.4778], ["Sc", "2i", 0.3349, 0.7474, 0.7531], ["S", "2i", 0.0086, 0.7069, 0.8806], ["S", "2i", 0.0258, 0.1134, 0.6186], ["S", "2i", 0.3214, 0.4858, 0.6185], ["S", "2i", 0.3335, 0.0309, 0.8806], ["S", "2i", 0.343, 0.6171, 0.1213], ["S", "2i", 0.3467, 0.218, 0.3815]], "relaxed_in": "r²SCAN", "starting_structure": "a guess, made by putting other elements into another crystal's structure, and relaxing or resizing it with learned potentials"}, "ground_state": {"method": "r²SCAN", "program": "our DFT code", "energy_above_hull_meV_per_atom": 12, "magnetic_order": "none"}, "notes_on_the_results": {"notes": ["Charges from +1 to −1 were calculated, in a supercell of 60 atoms whose images lie 11.1 Å apart. There, at one mean-value k-point, away from Γ, VASP relaxed eleven defect structures with PBEsol, and then, with r²SCAN, the best at each charge that the defect held. A relaxation stops, often at its first step in the second functional, once it is predicted to gain under 4 meV more in the first or 8 meV in the second, and that gain is counted. One that runs out of steps may have up to 50 meV left. The size correction (after Kumagai and Oba) uses a static permittivity of 19 to 20 by axis. Of three sites it is on the one that is lowest at a charge of −1, by 0.07 and 0.24 eV in PBEsol. Its other charges were started only there, and on another site its levels may differ. Of the six sites that S has, only three were calculated.", "VASP then ran HSE06 on four of the defect's structures and on the perfect cell, with the atoms held. Those are the states that were stable in r²SCAN or might become so, and the hybrid hasn't tested any other charge. The valence-band top is the perfect cell's highest level, moved by r²SCAN's step from its k-point to the true top, and the gap of 2.2 eV is HSE06's by our DFT code.", "As the Fermi level rises through the gap, the defect's charge goes from +1 to −1. (+1/−1) lies 0.74 eV above the valence-band top and 1.49 eV below the conduction-band bottom. It takes more than one electron at once, but there the charge 0 lies 0.02 eV higher, so near that a negative U isn't shown.", "Counting from the valence-band top, the study from r²SCAN's energies, in the same gap, has (+1/0) at 0.47 eV; (0/−1) at 0.66 eV.", "At a charge of −1, it has 4 Sc at 2.54 to 2.57 Å, where S had 4 Sc at 2.55 to 2.62 Å. At a charge of +1, it has 1 S at 2.25 Å and 4 Sc at 2.49 to 2.73 Å, where S had 4 Sc at 2.55 to 2.62 Å, and lies 0.6 Å off the site, and one S atom has moved 0.8 Å towards the defect's site.", "The remaining notes are on the crystal's structure and ground state.", "The crystal lies 12 meV per atom above another structure of this formula, one from the Materials Project in space group Fddd."], "on_the_method": {"known_error": "Only two deep acceptors' levels were checked, which were 0.06 and 0.13 eV deeper than measured."}}, "run_times": {"this_property": ["Our DFT code, r²SCAN single point (20 atoms, 24 k-points): 12 s on 4 vCPUs (AMD EPYC).", "Our DFT code, HSE06 single point with band energies (20 atoms, 30 k-points, bands at 5 k-points): 3.9 min on 32 vCPUs (AMD EPYC).", "Our DFT code, r²SCAN single point with band energies (20 atoms, 60 k-points, bands at 4 k-points): 14 s on 16 vCPUs (AMD EPYC).", "Our DFT code, r²SCAN DFPT Γ-point phonons, permittivity and Born charges with their ground state (20 atoms, 40 k-points, further k-points of its own for the field's response): 1.8 min on 16 vCPUs (AMD EPYC).", "pydefect, finite-size charge corrections, 17 runs: 2 to 4 s each on 4 vCPUs, summing to 46 s.", "Its runs, timed or not, include those on the perfect crystal, and the semilocal search for the defect's structures."]}}